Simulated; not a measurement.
{"formula": "Ni3RuGa4", "space_group": "P4/mmm", "property": "orbital make-up of the electronic states", "method": {"name": "r²SCAN, with Löwdin's projections of the states", "program": "our DFT code", "known_error": "In our tests on 61 crystals, our DFT code and VASP agreed within 0.05 eV on a centre and 1 point on a share nine times in ten, but another choice of orbitals often changes a share by 10 to 60% of itself, and typically moves a centre by 0.1 eV, or by 0.3 for an early metal's d and 0.7 for a metal's p."}, "notes": ["Our DFT code projects the states on free atoms' orbitals, made orthogonal by Löwdin's method, and our own script averages over energy, so counts and shares are approximate.", "A shell's centre is the mean energy of the middle 80% of its filled states, over all its element's atoms, and its marks are the means around their 10% and 90% points. Its count includes its share of the bonds, so a formally empty shell has one too.", "Energies are from the Fermi level, and states are counted down to −12 eV, or −17 for Ga 4s and Ga 4p. A shell may have gaps between its marks, so its centre is a mean and needn't be a level. Weight in a distant band can pull a mark far out, and the centre too.", "Densities of states are of both spins, and are converged to about 5%, except beside narrow peaks and in dips. Those at the Fermi level are averaged over about 0.1 eV, so beside a steep edge they take in its tail.", "The rest of the states lies in shells that aren't named, such as most elements' outer s, or in no orbital, as between the atoms. Most metals' empty p shells aren't projected on, so their neighbours' counts and shares take in part of that weight."], "values": {"filled_shells": {"Ni 3d": {"electrons_per_atom": 8.9, "centre_eV": -2.25, "lower_mark_eV": -3.9, "upper_mark_eV": -1.1}, "Ru 4d": {"electrons_per_atom": 7.6, "centre_eV": -2.4, "lower_mark_eV": -5.4, "upper_mark_eV": -0.7}, "Ga 4s": {"electrons_per_atom": 1.0, "centre_eV": -7.87, "lower_mark_eV": -10.8, "upper_mark_eV": -4.5}, "Ga 4p": {"electrons_per_atom": 2.3, "centre_eV": -4.69, "lower_mark_eV": -9.2, "upper_mark_eV": -1.4}}, "states_at_the_fermi_level_per_eV_per_atom": 0.37, "mean_states_per_eV_per_atom_in_ranges_from_the_fermi_level": {"−1.5 to 0 eV": 0.7, "−0.3 to 0 eV": 0.39, "0 to 0.3 eV": 0.46, "0 to 1.5 eV": 0.3}, "shares_at_the_fermi_level_percent": {"Ni 3d": 47, "Ga 4p": 26, "Ru 4d": 16, "Ga 4s": 4, "the rest": 6}, "states_at_the_fermi_level_per_eV_per_atom_of_its_element": {"Ni 3d": 0.47, "Ru 4d": 0.48, "Ga 4s": 0.033, "Ga 4p": 0.2}}, "structure": {"cell": {"a": 2.995, "c": 11.033}, "sites": [["Ni", "1a", 0, 0, 0], ["Ni", "2g", 0, 0, 0.2407], ["Ru", "1b", 0, 0, 0.5], ["Ga", "2h", 0.5, 0.5, 0.122], ["Ga", "2h", 0.5, 0.5, 0.3695]], "relaxed_in": "r²SCAN", "starting_structure": "a calculated one from the Alexandria database"}, "ground_state": {"method": "r²SCAN", "program": "our DFT code", "energy_above_hull_meV_per_atom": 44, "magnetic_order": "none"}, "notes_on_the_results": {"notes": ["Within 1.5 eV of the Fermi level the density of states, per eV and atom and averaged over about 0.1 eV, is highest (1.38) at the lower end of that range. Within 1.5 eV of the Fermi level it is lowest (0.21) at +1.15 eV."]}, "run_times": {"this_property": ["Our DFT code, r²SCAN single point with density of states (8 atoms, 576 k-points, 2,904-point k-mesh for the density of states): 17 s on 16 vCPUs (AMD EPYC)."]}}